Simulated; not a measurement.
{"formula": "Mg10Si3O14(OH)4", "space_group": "Pnnm", "property": "relaxed structure and ground state", "method": {"name": "vdW-DF-cx", "program": "VASP 6.6.1", "in_general": "The crystal is relaxed with density functional theory in VASP, a plane-wave PAW code, using vdW-DF-cx, a nonlocal van der Waals functional, with spin. DFT starts from a learned potential's guess (PET-MAD or PET-OMat) where that lies near the starting structure, and from the starting structure too where the guess goes far. A few collinear magnetic orders are tried wherever a moment survives, and the relaxation keeps the starting symmetry unless such an order lowers it. All this is at 0 K, for perfectly ordered crystals, without zero-point energy, spin–orbit coupling or a Hubbard U. VASP gives the energies, forces and stresses, and our own optimiser moves the atoms and the cell, with the stress corrected for the finite cutoff."}, "values": {"volume_Å3_per_atom": 9.01, "density_g_per_cm3": 3.26, "formation_energy_eV_per_atom": -2.588, "band_gap_eV": 5.18, "least_direct_gap_eV": 5.18, "magnetic_order": "none"}, "structure": {"cell": {"a": 5.128, "b": 14.034, "c": 8.769}, "sites": [["Mg", "4e", 0, 0, 0.3413], ["Mg", "4f", 0, 0.5, 0.322], ["Mg", "4g", 0.3325, 0.1743, 0], ["Mg", "8h", 0.1576, 0.8231, 0.176], ["H", "8h", 0.0805, 0.1899, 0.3984], ["Si", "2a", 0, 0, 0], ["Si", "4g", 0.0148, 0.3765, 0], ["O", "4g", 0.0081, 0.2584, 0], ["O", "4g", 0.2947, 0.5864, 0], ["O", "4g", 0.3043, 0.9209, 0], ["O", "8h", 0.0195, 0.2467, 0.3417], ["O", "8h", 0.1451, 0.0735, 0.1455], ["O", "8h", 0.1682, 0.4139, 0.1568]], "relaxed_in": "vdW-DF-cx", "starting_structure": "a published one from the Crystallography Open Database, whose coordinates are uncertain", "before_relaxation": {"space_group": "Pnn2", "cell": {"a": 5.109, "b": 14.024, "c": 8.733}, "sites": [["Mg", "2a", 0, 0, 0], ["Mg", "2a", 0, 0, 0.317], ["Mg", "2b", 0, 0.5, 0.3339], ["Mg", "2b", 0, 0.5, 0.9755], ["Mg", "4c", 0.1539, 0.176, 0.8383], ["Mg", "4c", 0.1642, 0.1775, 0.4873], ["Mg", "4c", 0.1721, 0.3269, 0.1572], ["H", "4c", 0.1, 0.8, 0.0625], ["H", "4c", 0.18, 0.73, 0.2125], ["Si", "2a", 0, 0, 0.6548], ["Si", "4c", 0.0141, 0.6234, 0.6574], ["O", "4c", 0.0048, 0.7402, 0.6555], ["O", "4c", 0.012, 0.7552, 0.0005], ["O", "4c", 0.022, 0.7505, 0.3174], ["O", "4c", 0.144, 0.924, 0.5094], ["O", "4c", 0.147, 0.9298, 0.8006], ["O", "4c", 0.153, 0.5855, 0.5026], ["O", "4c", 0.185, 0.5889, 0.8146], ["O", "4c", 0.1931, 0.5783, 0.1575], ["O", "4c", 0.2088, 0.9153, 0.1689]]}}, "measured": ["Measured at an unlisted temperature: a = 5.089 Å, b = 13.968 Å and c = 8.696 Å (Pacalo and Parise, American Mineralogist 77, 681, 1992; COD 9001445). That crystal was made under high pressure. The relaxed volume is 2.1% larger. In the measured cell, the relaxed fractional coordinates put every atom but H within 0.03 Å of its measured place, and every H within 0.13 Å. A measured place of H is often rough, above all where it was found with X-rays, which hardly see H and put it too near the atom that it is bonded to.", "The calculation began from the structure of COD 9007379 (Koch-Müller et al., Physics and Chemistry of Minerals, 2005)."], "notes_on_the_results": {"notes": ["Relaxed Mg₁₀Si₃O₁₄(OH)₄: space group Pnnm, 70 atoms in the primitive cell, 9.01 Å³ per atom, 3.26 g/cm³", "The crystal began in space group Pnn2 with 70 atoms in the primitive cell, and ended within 0.03 Å of this higher symmetry.", "Neighbours: Mg1, Mg2 and Mg3 have 6 O at 2.02 to 2.29 Å [MgO₆ octahedron, uneven bonds, angles 73 to 100°]. Mg4 has 6 O at 1.97 to 2.20 Å [MgO₆ octahedron, uneven bonds, angles 75 to 100°]. H has 1 O at 0.99 Å, and faces 1 O at 1.82 Å (O–H···O 178°). Si1 has 6 O (4 at 1.80 and 2 at 1.92 Å) [SiO₆ octahedron]. Si2 has 4 O (1 at 1.66 and 3 at 1.67 Å) [SiO₄ tetrahedron]. O1 and O6 have 1 Si at 1.66 to 1.67 Å and 3 Mg at 2.04 to 2.14 Å. O2 has 1 Si at 1.67 Å and 2 Mg at 2.13 Å. O3 has 1 Si at 1.92 Å and 5 Mg (2 at 2.16, 2 at 2.20 and 1 at 2.29 Å). O4 has 1 H at 0.99 Å and 3 Mg (1 at 1.97, 1 at 1.98 and 1 at 2.02 Å). O5 has 1 Si at 1.80 Å and 4 Mg (1 at 2.11, 1 at 2.13 and 2 at 2.14 Å). The shortest Mg–Mg distance is 2.78 Å, Mg–Si 2.98 Å and Si–Si 3.47 Å.", "DFT ends in this structure both from the starting structure and from a learned potential's guess.", "Formation energy: −2.588 eV per atom, from hcp Mg (space group P6_3/mmc), H₂ molecules, Si (space group Fd-3m) and O₂ molecules.", "Magnetism: no moments survive from a start with parallel spins.", "Band gap (vdW-DF-cx): 5.18 eV, direct, at Γ."]}, "run_times": {"this_calculation": ["The learned potential PET-MAD, first guess at the structure, which DFT may not use (70 atoms): 20 s on 4 vCPUs (AMD EPYC).", "VASP, vdW-DF-cx single point, 2 runs (70 atoms, 12 k-points, spin-polarised, light settings): 7.8 to 8.4 min each on 32 vCPUs (AMD EPYC).", "The learned potential PET-OMat, finite-difference Hessian to precondition DFT's relaxation, 3 runs (70 atoms): 21 to 33 s each on 4 vCPUs, summing to 85 s.", "VASP, vdW-DF-cx relaxation, 3 runs (70 atoms): from 16 min (36 k-points, 3 steps) to 55 min (6 k-points, 18 steps) on 32 vCPUs, summing to 1.9 h.", "VASP, vdW-DF-cx single point with band energies (70 atoms, 16 k-points, bands at 51 k-points): 19 min on 32 vCPUs (Intel Xeon).", "Together these used 80 vCPU-hours."]}}